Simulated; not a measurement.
{"material": "amorphous SiO₂/largely crystalline HfO₂ with an oxide layer of 75% Zr and 25% Ga", "family": "dipole layers between amorphous silica and largely crystalline hafnia", "design": {"dopant": "Ga", "codopant": "Zr", "share": 75}, "added_cations_1e14_per_cm2": {"Ga": 1.81, "Zr": 5.44}, "method": "Learned potentials made this structure. NEP89 quenched the two films, and PET-MAD relaxed them, and then, with every mass set to 25 u, melted the middle of the stack at 5000 K, held it at 3200 K for 4.5 ps, cooled it to 1400 K in 9 ps and then to 100 K, and relaxed it. r²SCAN at 500 eV (PAW, Γ point, dipole correction) then relaxed it for up to 12 steps, towards 0.12 eV/Å. Atoms tagged 0 stayed where the potentials put them, and those tagged 2 moved as one body. The undoped stacks' and crystalline oxides' values were calculated beforehand in the DFT code, with the same PAW files. A threshold shift is the vacuum step of a blank, which is the same stack with a layer of HfO₂, less this stack's.", "check_against_measurements": "This method missed its check: for six elements, differences between mean shifts were 0.32 V off, where 0.25 was allowed and predicting no change gives 0.44. That supports a large change's direction, and not its size. The other quantities are unchecked. No measured shift was compared for Ga. No measured shift was compared for Zr.", "limits": "There is no silicon channel, gate metal or fixed charge, and the layer was put at the interface by hand. The potentials have no explicit long-range electrostatics. PET-MAD's energies favour large dipoles more than r²SCAN's do, so it probably exaggerates differences between layers. The slab's free faces can set its gap. The melt's height is fixed by an assumed volume for each oxide, which the added thickness mostly repeats.", "note": "This is one small glass. Its step scatters from glass to glass by 0.6 to 1.2 V, depending on the layer, so only the mean of many is a prediction. A state's shares are as the DFT code divides it among the atoms, and another division would give other shares.", "zero_of_the_shifts": "The blank only adds HfO₂ to HfO₂, which should shift nothing, yet its vacuum step lies 0.26 ± 0.05 V from that of the stack with no layer, for an unknown cause. So the zero of these shifts is unsure by about that much, and those from the blank were mostly more negative than the measured ones. This layer's mean shift is negative from the blank and positive from the stack with no layer, so the calculation doesn't show which way it moves a threshold.", "threshold_shift_of_all_cells_V": {"mean": -0.152, "standard_error": 0.068, "cells": 128, "mean_from_the_stack_with_no_layer": 0.113}, "r2SCAN": {"vacuum_step_hafnia_less_silica_eV": -0.553, "slab_gap_eV": 3.843, "highest_filled_state_shares": {"O": 0.95, "Si": 0.0, "Hf": 0.02, "Zr": 0.03, "Ga": 0.0}, "lowest_empty_state_shares": {"O": 0.49, "Si": 0.02, "Hf": 0.09, "Zr": 0.08, "Ga": 0.31}, "threshold_shift_V": -0.214, "largest_force_left_eV_per_angstrom": 0.648, "dopants": {"Ga": {"effective_coordination_number": 3.92, "oxygen_bond_angstrom": 1.876, "share_of_its_oxygens_on_Si": 0.14, "share_of_its_oxygens_on_Hf": 0.71}, "Zr": {"effective_coordination_number": 5.34, "oxygen_bond_angstrom": 2.094, "share_of_its_oxygens_on_Si": 0.24, "share_of_its_oxygens_on_Hf": 0.69}}, "Si_O_Si_bridges": 44, "oxygens_on_one_Si": 8, "O_O_bonds": 0}, "structure_from_the_learned_potentials": {"cell_angstrom": [10.5, 10.5, 29.0], "elements": "O Si Si O O Si Si O O Si O O O O O O Si Si O O O O O Si O O O O O Si O O Si Si Si O O O O O Si O Si O O Si O Si O O O O O O Si Si Si O Si O Si O O O O O Si Si Si O O O O O Hf O O O O O Hf O Hf O Hf O O O O Hf O O O O O Hf O Hf Hf O Hf O O Hf Hf O O O O Hf O O Hf O O Hf Hf O Hf Hf O Hf Hf O O O Hf O O O O Hf O Hf O O Hf Hf O O O O O O Zr Zr O O O O Zr O Ga O O O O O O Ga O Zr O O Zr O Zr", "tags": "10001001011011011111001100001111101001110010110010011001110010110010011122221221212122121122222112222121121211221221121211111121211221122211111111111111111111111111111", "positions_angstrom": [[1.252, 2.438, 10.543], [0.858, 0.258, 6.529], [0.683, 7.931, 6.181], [0.767, 7.976, 7.811], [7.592, 1.288, 13.207], [5.648, 7.048, 6.436], [1.409, 3.101, 6.594], [1.616, 6.098, 12.408], [6.904, 7.275, 5.383], [3.674, 1.496, 11.648], [9.96, 1.212, 11.734], [8.52, 2.298, 8.057], [2.979, 2.275, 12.869], [5.225, 1.854, 12.11], [2.857, 6.079, 7.901], [3.3, 10.432, 11.77], [0.437, 5.483, 11.488], [6.649, 1.088, 11.924], [9.592, 6.383, 11.465], [2.065, 8.802, 9.997], [10.346, 3.455, 6.336], [1.143, 9.414, 5.647], [0.11, 4.019, 12.149], [10.039, 10.132, 11.343], [4.306, 6.373, 5.78], [8.108, 4.556, 6.835], [7.948, 8.412, 7.468], [8.141, 2.042, 5.583], [8.606, 9.492, 11.665], [7.856, 2.736, 9.486], [0.919, 4.702, 16.12], [1.058, 5.496, 9.951], [3.167, 6.473, 12.091], [8.178, 8.204, 5.847], [7.177, 9.053, 11.001], [1.36, 10.481, 8.052], [1.685, 6.778, 5.653], [3.569, 1.741, 10.033], [6.691, 9.369, 9.486], [3.197, 8.1, 12.466], [8.206, 0.493, 6.137], [6.148, 6.028, 7.584], [10.336, 2.71, 11.226], [6.993, 0.261, 7.232], [8.577, 1.054, 18.77], [2.315, 9.202, 11.562], [1.627, 2.932, 8.181], [8.802, 3.104, 6.66], [10.15, 9.725, 9.763], [5.395, 8.51, 7.165], [6.852, 3.969, 9.086], [9.15, 3.279, 10.292], [3.429, 6.537, 10.487], [9.749, 0.4, 6.651], [2.838, 5.842, 6.307], [2.447, 2.798, 9.547], [8.05, 6.165, 10.955], [7.314, 5.128, 11.962], [6.639, 9.308, 7.9], [1.596, 1.596, 5.961], [9.507, 1.754, 17.604], [2.412, 4.269, 6.021], [7.106, 7.476, 11.217], [7.207, 1.601, 10.453], [9.667, 7.594, 5.658], [8.064, 9.692, 5.142], [2.619, 5.626, 9.434], [0.899, 9.18, 8.902], [7.376, 5.182, 8.152], [8.183, 6.009, 9.317], [8.515, 1.755, 16.277], [3.267, 4.17, 9.668], [4.44, 6.63, 22.046], [4.11, 8.38, 23.857], [2.962, 10.13, 23.431], [6.919, 4.88, 23.811], [7.79, 9.03, 17.678], [9.363, 8.383, 23.854], [6.962, 10.134, 21.852], [10.232, 3.076, 18.371], [0.298, 1.38, 22.325], [6.252, 1.41, 20.256], [5.555, 4.88, 22.333], [5.833, 3.567, 14.304], [2.965, 3.13, 23.429], [1.667, 4.886, 23.807], [2.674, 3.301, 17.966], [6.968, 6.624, 21.85], [0.277, 6.464, 18.389], [9.596, 8.259, 18.444], [4.438, 3.13, 22.038], [4.436, 10.133, 22.047], [9.689, 6.634, 22.042], [1.666, 1.38, 23.797], [9.362, 4.886, 23.858], [1.734, 10.174, 19.626], [3.016, 1.376, 19.588], [8.218, 6.631, 23.434], [5.553, 1.382, 22.336], [9.36, 1.376, 23.853], [8.216, 3.131, 23.44], [5.756, 8.45, 20.088], [1.712, 3.134, 21.845], [1.638, 3.034, 19.748], [4.27, 5.003, 18.427], [6.968, 3.131, 21.853], [5.374, 10.39, 18.364], [9.688, 3.134, 22.049], [0.588, 1.339, 20.237], [8.344, 0.346, 14.824], [9.682, 10.13, 22.036], [6.921, 8.38, 23.803], [6.349, 3.722, 16.361], [1.712, 10.128, 21.844], [1.717, 6.63, 21.845], [6.845, 3.268, 19.724], [7.027, 6.752, 19.732], [4.107, 1.385, 23.857], [4.436, 8.586, 18.359], [2.964, 6.629, 23.432], [5.691, 4.958, 20.13], [4.038, 1.442, 17.741], [1.818, 6.646, 19.776], [2.917, 1.871, 15.832], [2.889, 10.089, 17.705], [2.844, 6.578, 17.828], [0.303, 4.884, 22.33], [0.311, 9.854, 18.15], [1.669, 8.382, 23.802], [8.203, 4.96, 20.157], [0.489, 8.335, 20.177], [8.216, 10.13, 23.433], [6.919, 1.385, 23.812], [9.419, 4.906, 18.661], [5.546, 6.736, 18.247], [4.109, 4.876, 23.852], [0.302, 8.384, 22.326], [5.551, 8.382, 22.333], [8.329, 8.366, 20.034], [5.258, 3.118, 18.444], [2.924, 4.92, 19.941], [7.623, 9.048, 15.053], [5.468, 1.884, 16.25], [0.388, 7.943, 16.388], [1.121, 9.86, 16.136], [6.907, 7.601, 16.177], [0.502, 1.469, 16.832], [4.71, 4.739, 16.499], [0.813, 9.482, 12.125], [4.231, 5.612, 12.879], [7.127, 10.172, 19.512], [7.146, 5.573, 15.462], [1.318, 6.376, 16.705], [0.432, 4.789, 20.192], [4.949, 0.189, 14.241], [5.032, 8.468, 16.358], [2.563, 9.07, 15.032], [8.269, 6.552, 17.992], [5.798, 7.364, 14.177], [1.571, 3.03, 16.467], [7.744, 3.796, 17.915], [6.143, 5.458, 13.58], [2.98, 8.401, 19.762], [6.188, 10.012, 11.836], [4.396, 8.86, 14.431], [10.2, 10.365, 14.807], [4.41, 2.061, 14.39]]}, "structure_after_r2SCAN": {"cell_angstrom": [10.5, 10.5, 29.0], "elements": "O Si Si O O Si Si O O Si O O O O O O Si Si O O O O O Si O O O O O Si O O Si Si Si O O O O O Si O Si O O Si O Si O O O O O O Si Si Si O Si O Si O O O O O Si Si Si O O O O O Hf O O O O O Hf O Hf O Hf O O O O Hf O O O O O Hf O Hf Hf O Hf O O Hf Hf O O O O Hf O O Hf O O Hf Hf O Hf Hf O Hf Hf O O O Hf O O O O Hf O Hf O O Hf Hf O O O O O O Zr Zr O O O O Zr O Ga O O O O O O Ga O Zr O O Zr O Zr", "tags": "10001001011011011111001100001111101001110010110010011001110010110010011122221221212122121122222112222121121211221221121211111121211221122211111111111111111111111111111", "positions_angstrom": [[1.213, 2.476, 10.532], [0.858, 0.258, 6.529], [0.683, 7.931, 6.181], [0.767, 7.976, 7.811], [7.481, 1.493, 13.263], [5.648, 7.048, 6.436], [1.409, 3.101, 6.594], [1.513, 6.21, 12.378], [6.904, 7.275, 5.383], [3.694, 1.572, 11.523], [9.832, 1.317, 11.642], [8.52, 2.298, 8.057], [2.902, 2.4, 12.616], [5.228, 2.043, 11.9], [2.857, 6.079, 7.901], [3.401, 10.477, 11.738], [0.375, 5.553, 11.454], [6.647, 1.229, 11.937], [9.554, 6.482, 11.388], [2.046, 8.879, 10.019], [10.346, 3.455, 6.336], [1.143, 9.414, 5.647], [0.06, 4.098, 12.137], [9.964, 10.242, 11.29], [4.306, 6.373, 5.78], [8.108, 4.556, 6.835], [7.948, 8.412, 7.468], [8.141, 2.042, 5.583], [8.562, 9.547, 11.611], [7.88, 2.768, 9.486], [0.975, 5.835, 15.657], [1.014, 5.523, 9.924], [3.048, 6.613, 12.076], [8.178, 8.204, 5.847], [7.118, 9.12, 11.031], [1.36, 10.481, 8.052], [1.685, 6.778, 5.653], [3.514, 1.724, 9.911], [6.644, 9.347, 9.494], [3.03, 8.22, 12.483], [8.206, 0.493, 6.137], [6.148, 6.028, 7.584], [10.302, 2.8, 11.194], [6.993, 0.261, 7.232], [8.322, 2.586, 18.582], [2.25, 9.345, 11.561], [1.627, 2.932, 8.181], [8.802, 3.104, 6.66], [10.127, 9.745, 9.73], [5.395, 8.51, 7.165], [6.852, 3.969, 9.086], [9.177, 3.41, 10.209], [3.34, 6.638, 10.471], [9.749, 0.4, 6.651], [2.838, 5.842, 6.307], [2.41, 2.838, 9.548], [8.032, 6.244, 10.861], [7.283, 5.12, 11.708], [6.639, 9.308, 7.9], [1.596, 1.596, 5.961], [9.377, 2.951, 17.279], [2.412, 4.269, 6.021], [7.034, 7.524, 11.325], [7.291, 1.614, 10.45], [9.667, 7.594, 5.658], [8.064, 9.692, 5.142], [2.584, 5.661, 9.442], [0.899, 9.18, 8.902], [7.376, 5.182, 8.152], [8.152, 6.122, 9.238], [8.287, 2.913, 16.038], [3.231, 4.208, 9.714], [4.268, 7.746, 21.631], [3.938, 9.495, 23.442], [2.789, 11.246, 23.016], [6.746, 5.996, 23.396], [7.958, 10.742, 17.333], [9.191, 9.499, 23.439], [6.789, 11.249, 21.436], [10.194, 4.267, 17.963], [0.125, 2.496, 21.91], [5.996, 2.49, 19.859], [5.382, 5.995, 21.918], [5.805, 4.135, 13.991], [2.792, 4.245, 23.014], [1.494, 6.001, 23.392], [2.664, 4.418, 17.543], [6.795, 7.74, 21.434], [0.174, 7.569, 17.975], [9.495, 9.473, 18.001], [4.265, 4.246, 21.623], [4.264, 11.249, 21.632], [9.516, 7.749, 21.626], [1.493, 2.496, 23.382], [9.19, 6.001, 23.442], [1.573, 11.293, 19.254], [2.873, 2.488, 19.204], [8.045, 7.746, 23.019], [5.38, 2.498, 21.921], [9.188, 2.492, 23.438], [8.044, 4.247, 23.024], [5.591, 9.515, 19.689], [1.54, 4.25, 21.43], [1.532, 4.172, 19.344], [4.241, 5.98, 18.04], [6.795, 4.246, 21.438], [5.236, 11.368, 17.943], [9.516, 4.25, 21.634], [0.452, 2.487, 19.829], [7.99, 0.878, 15.174], [9.51, 11.246, 21.621], [6.749, 9.496, 23.388], [6.438, 4.434, 16.006], [1.54, 11.243, 21.429], [1.544, 7.746, 21.43], [6.844, 4.249, 19.319], [6.912, 7.847, 19.36], [3.934, 2.5, 23.442], [4.26, 9.583, 17.968], [2.792, 7.745, 23.017], [5.59, 5.999, 19.691], [3.913, 2.449, 17.403], [1.701, 7.712, 19.374], [2.816, 2.844, 15.496], [2.726, 11.154, 17.343], [2.805, 7.623, 17.475], [0.131, 6.0, 21.915], [0.133, 11.147, 17.802], [1.497, 9.498, 23.386], [8.11, 6.098, 19.781], [0.32, 9.463, 19.722], [8.043, 11.245, 23.018], [6.746, 2.5, 23.397], [9.303, 6.068, 18.275], [5.478, 7.787, 17.872], [3.936, 5.992, 23.437], [0.129, 9.5, 21.911], [5.378, 9.497, 21.918], [8.147, 9.509, 19.534], [5.262, 4.106, 17.988], [2.829, 5.999, 19.543], [7.416, 9.476, 15.177], [5.375, 2.679, 15.965], [0.457, 9.118, 16.155], [1.062, 11.04, 15.774], [6.43, 7.882, 15.808], [0.333, 2.664, 16.361], [5.034, 5.9, 16.141], [0.776, 9.714, 12.103], [4.127, 5.752, 12.819], [6.974, 11.31, 19.098], [7.293, 6.131, 14.88], [1.262, 7.478, 16.364], [0.32, 5.926, 19.795], [5.024, 0.79, 14.171], [4.69, 9.174, 15.984], [2.417, 10.17, 14.596], [8.121, 7.743, 17.564], [5.513, 7.842, 13.905], [1.515, 4.142, 16.058], [7.685, 5.0, 17.524], [6.135, 5.972, 13.2], [2.815, 9.478, 19.383], [6.15, 10.135, 11.847], [4.211, 9.533, 14.071], [9.847, 11.19, 14.787], [4.4, 2.653, 14.1]]}, "run_times": ["melt and quench of 2 cells with the learned potential PET-MAD, 64 runs (167 atoms): 3,161 to 8,061 s each on 4 vCPUs (AMD EPYC).", "r²SCAN relaxation, 128 runs (167 atoms): 102 to 1,540 s each on 16 vCPUs (AMD EPYC, Intel Xeon).", "HSE06 single point, 4 runs (167 atoms): 429 to 644 s each on 16 vCPUs (AMD EPYC)."]}